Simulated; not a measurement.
{"formula": "La5V3O7Se6", "space_group": "Pmmn", "property": "magnetic ordering temperature, exchange couplings and magnons", "method": {"name": "r²SCAN linear response, with a classical Monte Carlo", "program": "The DFT code and UppASD 6.0.2"}, "notes": ["These values belong to the calculated collinear order, which may well not be the real one, and another order would have others.", "The spins are turned slightly, with all the electrons free to relax, and the energy is mapped on E = −Σ J e·e over pairs of unit vectors, so a positive J favours parallel spins.", "The Curie–Weiss temperature is much rougher than an ordering temperature, and can have the wrong sign where couplings compete.", "A coupling's neighbours are the number of such pairs that an atom of its first site has, on average.", "An element's sites are numbered as they come in the structure.", "The remaining notes are on the crystal's structure and ground state.", "One compound that might be among its lowest competing phases, La₁₃V₇O₁₅Se₁₆ (space group Cmc2_1, with 102 atoms in its primitive cell), went uncalculated, so the energy above the hull may be too low.", "Without a U, r²SCAN can turn an insulating oxide or halide with moments into a metal.", "r²SCAN can give a metal moments that are too large, or that the real one lacks, and can choose the wrong order."], "caution": "Some of these results are doubtful; see the notes after them.", "values": {"curie_temperature_K": 31, "mean_field_temperature_K": 118, "curie_weiss_temperature_K": 106, "model_keeps_the_order": true, "magnon_bandwidth_meV": 92, "spin_wave_stiffness_meV_Å2": 41, "exchange_stiffness_pJ_per_m": 0.17, "mean_spins_with_what_they_induce_μB": {"V1": 1.01, "V2": 1.5}, "chief_couplings": [{"pair": "V1–V1", "distance_Å": 3.92, "neighbours": 2, "J_meV": 7.5}, {"pair": "V1–V1", "distance_Å": 7.83, "neighbours": 2, "J_meV": -2.5}, {"pair": "V2–V2", "distance_Å": 3.92, "neighbours": 2, "J_meV": 16.2}, {"pair": "V2–V2", "distance_Å": 5.96, "neighbours": 2, "J_meV": 0.7}, {"pair": "V2–V2", "distance_Å": 6.02, "neighbours": 2, "J_meV": 0.24}, {"pair": "V2–V2", "distance_Å": 7.83, "neighbours": 2, "J_meV": -2.4}, {"pair": "V1–V2", "distance_Å": 6.1, "neighbours": 4, "J_meV": 0.25}]}, "structure": {"origin_choice": 2, "cell": {"a": 3.917, "b": 18.22, "c": 10.526}, "sites": [["La", "2a", 0.25, 0.25, 0.2255], ["La", "4e", 0.25, 0.0847, 0.5906], ["La", "4e", 0.25, 0.6355, 0.0192], ["V", "2b", 0.25, 0.75, 0.3124], ["V", "4e", 0.25, 0.0572, 0.2517], ["O", "2b", 0.25, 0.75, 0.8998], ["O", "4e", 0.25, 0.1274, 0.1157], ["O", "4e", 0.25, 0.5024, 0.3944], ["O", "4e", 0.25, 0.6515, 0.2927], ["Se", "2a", 0.25, 0.25, 0.5347], ["Se", "2a", 0.25, 0.25, 0.8622], ["Se", "4e", 0.25, 0.0148, 0.8553], ["Se", "4e", 0.25, 0.6318, 0.6425]], "relaxed_in": "r²SCAN", "starting_structure": "a measured one from the Crystallography Open Database"}, "ground_state": {"method": "r²SCAN", "program": "dft", "energy_above_hull_meV_per_atom": 0, "magnetic_order": "ferromagnetic", "kind_of_order_is_decided_in_this_method": false}, "notes_on_the_results": {"notes": ["An oxide or a halide without a gap is often a false metal, whose couplings can be far from the real crystal's.", "In this calculation it is a metal.", "All of one atom's couplings add up to: V1 +11.3, V2 +31.1 meV. The model fades them out between 12 and 24 Å, and each sum is of the faded ones, though the chief couplings are given whole.", "In the model this order is stable against every small turn, so no spiral, canting or other order lies lower.", "The magnons are from linear spin-wave theory without anisotropy. Their stiffness is the geometric mean of three principal values that run from 23 to 85 meV Å². The higher magnons would be broadened by the electrons' spin flips.", "The response is on a k-mesh of 120 points, with a smearing of 0.1 eV.", "A metal's distant couplings converge slowly. In our test on 142 metals of up to 16 atoms, by the force theorem, a k-mesh 1.5 times as fine, with the couplings faded out by 36 Å, changed the mean-field temperature by a median 1%. It changed those stiffnesses and magnon speeds that we would give as values by a median 3%, and one in ten by over 14%, and it reversed the order's stability against small turns in 9 of the metals.", "The remaining notes are on the crystal's structure and ground state.", "The magnetic order is undecided, since the lowest states are too close to rank with confidence.", "The ground state's Fermi level lies about 0.1 eV above a gap of about 0.6 eV, with 2 electrons between them for every 42 atoms."]}, "run_times": {"this_property": ["r²SCAN single point (42 atoms, 20 k-points, spin-polarised, light settings): 25 s on 16 vCPUs (AMD EPYC).", "r²SCAN single point with exchange couplings (42 atoms, 120 k-points, spin-polarised): 23 min on 60 vCPUs (Intel Xeon).", "UppASD, classical Heisenberg Monte Carlo temperature scan with the model's ground state and spin waves (6 spins and 1,390 couplings per cell, supercells of some thousands of spins): 3.8 min on 2 vCPUs (AMD EPYC).", "Together these used 23 vCPU-hours."]}}